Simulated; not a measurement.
{"formula": "Li4GeO4", "space_group": "Cmcm", "property": "Bader charges", "method": {"name": "r²SCAN, with Bader's analysis of the density", "program": "our DFT code", "known_error": "In our tests on over 100 crystals, our DFT code's and VASP's mean charges of an element differed by 0.01 e in the median, and by about 0.3 e at most, in perchlorates, where our DFT code's match a calculation with all the electrons."}, "notes": ["A Bader charge is not an oxidation state: in a salt it's usually smaller, and in an alloy it also counts how the atoms share the space.", "Our own script averages the atoms' charges, and gives any maximum of the density on a bond between two like atoms of a non-metal or metalloid to those atoms.", "The remaining notes are on the crystal's structure and ground state.", "The gap in r²SCAN is typically 20 to 30% too narrow, by our tests."], "caution": "The crystal's structure or ground state is in some doubt; see the notes after the results.", "structure": {"cell": {"a": 7.754, "b": 7.307, "c": 6.038}, "sites": [["Li", "8e", 0.1612, 0, 0], ["Li", "8g", 0.1474, 0.2721, 0.25], ["Ge", "4c", 0, 0.6601, 0.25], ["O", "8f", 0, 0.2042, 0.5067], ["O", "8g", 0.1951, 0.5366, 0.25]], "relaxed_in": "r²SCAN", "starting_structure": "a measured one from the Crystallography Open Database"}, "values": {"mean_charges_e": {"Li": 0.89, "Ge": 2.41, "O": -1.49}, "mean_basin_volumes_Å3": {"Li": 3.0, "Ge": 7.9, "O": 16.4}}, "ground_state": {"method": "r²SCAN", "program": "our DFT code", "energy_above_hull_meV_per_atom": 0, "magnetic_order": "none"}, "notes_on_the_results": {"notes": ["The remaining notes are on the crystal's structure and ground state.", "Learned potentials relaxed some other structures of this formula and put them higher, and DFT didn't calculate them, so one may still be lower."]}, "run_times": {"this_property": ["Our DFT code, r²SCAN single point with Bader charges (18 atoms, 216 k-points): 14 s on 4 vCPUs (AMD EPYC)."]}}